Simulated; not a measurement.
{"formula": "Cs2AgSc3F12", "space_group": "R-3m", "property": "refractive index and optical absorption", "method": {"name": "r²SCAN by independent particles, moved to HSE06's gap, without excitons, local fields, phonons or spin–orbit coupling", "program": "dft", "known_error": "In our tests on 54 crystals with direct gaps over 1.2 eV, it missed the refractive index measured below the gap by 3% on average, while Abbe numbers were about a quarter too high, and absorption near the edge was often only half the measured."}, "notes": ["The onsets rest on HSE06's gap, which is too narrow in such halides, and leave out excitons, which lower a real edge and so take back part of that error. In our tests on five, that gap lay from 1.5 eV under the measured edge of absorption to 0.3 above it.", "The remaining notes are on the crystal's structure and ground state.", "r²SCAN puts Cu's and Ag's filled d levels too high, so such a compound's gap is typically 1 to 2 eV too narrow, and can close."], "caution": "Some of these results are doubtful; see the notes after them.", "structure": {"cell": {"a": 7.796, "c": 18.444}, "sites": [["Cs", "6c", 0, 0, 0.3786], ["Ag", "3a", 0, 0, 0], ["Sc", "9d", 0.5, 0, 0.5], ["F", "18h", 0.1264, 0.8736, 0.1676], ["F", "18h", 0.1651, 0.8349, 0.9401]], "relaxed_in": "r²SCAN", "starting_structure": "a calculated one from the Alexandria database"}, "values": {"refractive_index_at_long_wavelengths": 1.49, "electronic_permittivity": 2.22, "refractive_index_at_589_nm": 1.5, "refractive_index_at_589_nm_by_polarisation": {"across c": 1.48, "along c": 1.53}, "birefringence_at_long_wavelengths": 0.047, "birefringence_at_589_nm": 0.05, "abbe_number": 71, "onset_of_direct_absorption_at_1_per_μm_eV": 6.11, "onset_above_band_gap_eV": 0.59, "onset_of_direct_absorption_at_10_per_μm_eV": 8.79, "direct_absorption_at_589_nm_per_μm": 0, "efficiency_of_an_ideal_solar_cell_0.5_μm_thick_by_direct_absorption_percent": 0.0}, "ground_state": {"method": "r²SCAN", "program": "dft", "energy_above_hull_meV_per_atom": 24, "magnetic_order": "none"}, "notes_on_the_results": {"notes": ["Every transition is moved up by 1.48 eV, which makes the least direct gap 5.62 eV, as in HSE06. The band gap in HSE06 is 5.52 eV, and without phonons nothing is absorbed between the two.", "The transition across r²SCAN's least direct gap, at Γ, is forbidden or nearly so: its Kane energy 2|p|²/m is under 0.01 eV. The first transition at that point whose mean Kane energy is 1 eV or more lies 2.74 eV higher.", "Direct absorption that is under 1 per μm, but can still matter in a thick piece, begins at the least direct gap of 5.62 eV.", "Some polarisation reaches 1 per μm at 6.09 eV, and at 6.18 eV all of them do, a spread of 0.09 eV. By axis, it is first reached at 6.18 eV across c and 6.09 eV along c.", "Up to 13 eV, the mean ε₂, smoothed by 0.1 eV, has peaks of 0.31 at 6.3 eV, 2.0 at 9.6 eV and 2.6 at 12.2 eV.", "Spin–orbit coupling, which is left out, narrows the least direct gap by 0.12 eV, and may move the onsets by as much."]}, "run_times": {"this_property": ["HSE06 single point with band energies (18 atoms, 16 k-points, bands at 2 k-points): 17 s on 16 vCPUs (Intel Xeon).", "r²SCAN single point with independent-particle optics (18 atoms, 4×4×4 k-mesh, 157 bands, k·p interpolation between the k-points): 94 s on 4 vCPUs (Intel Xeon).", "r²SCAN single point with independent-particle optics (18 atoms, 4×4×4 k-mesh, 1 k-point for the optics, 50 empty bands): 32 s on 4 vCPUs (Intel Xeon).", "Together these used 13 vCPU-minutes."]}}